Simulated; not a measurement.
{"formula": "AgAlBr2Cl2", "space_group": "P1", "property": "relaxed structure and formation energy", "method": {"name": "r²SCAN+rVV10", "program": "dft"}, "notes": ["A learned potential took the relaxation's first steps, and DFT finished it. No distortion of lower symmetry was looked for, except any that an order of spins or orbitals brings, so the crystal may be unstable against one.", "The hull is built from a list of measured and predicted phases of these elements, in the same method. Most of those were relaxed by a learned potential and then loosely by DFT, which in a few left the potential's cell as it was.", "In our tests the cohesive energies of 22 transition metals missed by 0.4 eV per atom on average, and a compound carries its elements' errors in proportion.", "A label such as Br1 counts that element's sites, in the structure's order.", "The formation energy is relative to fcc Ag, fcc Al, solid Br₂ and Cl₂ molecules.", "Our list of phases has no other structure of this formula, so none was compared.", "r²SCAN+rVV10 puts Cu's and Ag's filled d levels too high, so such a compound's gap is typically 1 to 2 eV too narrow, and can close."], "values": {"formation_energy_eV_per_atom": -1.216, "energy_above_hull_meV_per_atom": 32, "cohesive_energy_eV_per_atom": 3.3, "band_gap_eV": 3.8, "gap_is_direct": false, "least_direct_gap_eV": 3.99, "density_g_per_cm3": 3.51, "volume_Å3_per_atom": 28.82, "magnetic_order": "none", "dimensions_of_bonding": 3, "is_polar": true, "nearest_neighbours_Å": {"Al–Cl": 2.15, "Al–Br": 2.31, "Ag–Cl": 2.59}, "neighbours": {"Ag": "2 Cl at 2.59 and 2.60 Å and 2 Br at 2.67 Å [AgCl₂Br₂ tetrahedron, angles 105 to 117°]", "Al": "2 Cl at 2.15 Å and 2 Br at 2.31 Å [AlCl₂Br₂ tetrahedron]", "Br1": "1 Al at 2.31 Å and 1 Ag at 2.67 Å (Al–Br–Ag 104°)", "Br2": "1 Al at 2.31 Å and 1 Ag at 2.67 Å (Al–Br–Ag 105°)", "Cl1": "1 Al at 2.15 Å and 1 Ag at 2.59 Å (Al–Cl–Ag 107°)", "Cl2": "1 Al at 2.15 Å and 1 Ag at 2.60 Å (Al–Cl–Ag 108°)"}, "shortest_distances_of_other_pairs_Å": {"Ag–Al": 3.82}, "lowest_mixture_of_other_formulas": [{"formula": "AlCl3", "space_group": "C2/m", "share_of_atoms": 0.444, "formation_energy_eV_per_atom": -1.856, "structure_is_from": "the Materials Project"}, {"formula": "AgAlBr4", "space_group": "P-42c", "share_of_atoms": 0.333, "formation_energy_eV_per_atom": -0.98, "structure_is_by_analogy": true}, {"formula": "AgBr", "space_group": "Fm-3m", "share_of_atoms": 0.222, "formation_energy_eV_per_atom": -0.436, "structure_is_from": "the Materials Project"}], "energy_above_that_mixture_meV_per_atom": 32}, "structure": {"cell": {"a": 5.706, "b": 5.743, "c": 6.602, "alpha": 114.73, "beta": 115.67, "gamma": 89.79}, "sites": [["Ag", "1a", 0, 0, 0], ["Al", "1a", 0.7616, 0.2467, 0.5046], ["Br", "1a", 0.4332, 0.867, 0.2682], ["Br", "1a", 0.6116, 0.571, 0.7406], ["Cl", "1a", 0.1189, 0.1665, 0.7403], ["Cl", "1a", 0.8422, 0.3717, 0.2719]], "relaxed_in": "r²SCAN+rVV10", "before_relaxation": {"source": "a calculated one from the Open Quantum Materials Database", "space_group": "P1", "cell": {"a": 5.99, "b": 6.01, "c": 6.68, "alpha": 115.38, "beta": 115.75, "gamma": 90.5}, "sites": [["Ag", "1a", 0, 0, 0], ["Al", "1a", 0.7554, 0.2527, 0.4997], ["Br", "1a", 0.4277, 0.8849, 0.2609], ["Br", "1a", 0.622, 0.576, 0.7393], ["Cl", "1a", 0.0953, 0.1757, 0.7359], ["Cl", "1a", 0.8342, 0.3621, 0.2629]]}}, "notes_on_the_results": {"notes": ["Through its 2 Br and 2 Cl, Ag shares corners with 4 Al. Through its 2 Br and 2 Cl, Al shares corners with 4 Ag.", "No moments survive from a start with parallel spins.", "The band gap is indirect, from the zone-boundary point k = (0.5, 0.5, −0.5) to Γ. The least direct gap lies at Γ. Here k is in the reciprocal axes of the conventional cell."], "on_the_method": {"known_error": "On compounds with a large volume per atom in our tests, it missed measured formation enthalpies by 0.06 eV per atom and volumes by 1.7% on average. Its competing phases and elements may have used any of our builds. Put on one zero, their energies agreed within 0.13 meV per atom in nine of ten, but about one magnetic run in fifty ended in another state."}}, "run_times": {"relaxation_and_ground_state": ["The learned potential PET-MAD, first guess at the structure, which DFT may not use (6 atoms): 13 s on 4 vCPUs (Intel Xeon).", "r²SCAN+rVV10 single point (6 atoms, 4×4×4 k-mesh, spin-polarised): 10 s on 4 vCPUs (AMD EPYC).", "r²SCAN+rVV10 single point (6 atoms, 280 k-points): 12 s on 16 vCPUs (Intel Xeon).", "r²SCAN+rVV10 relaxation (6 atoms, 4×4×4 k-mesh, 8 steps): 13 s on 16 vCPUs (Intel Xeon).", "r²SCAN+rVV10 single point with band energies (6 atoms, 4×4×4 k-mesh, bands at 203 k-points): 10 s on 16 vCPUs (Intel Xeon).", "r²SCAN+rVV10 single point with band energies (6 atoms, 4×4×4 k-mesh, bands at 29 k-points): 9 s on 4 vCPUs (Intel Xeon).", "Together these used 11 vCPU-minutes."]}}